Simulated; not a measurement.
{"formula": "Sr2IrC", "space_group": "I-42d", "property": "Bader charges", "method": {"name": "r²SCAN, with Bader's analysis of the density", "program": "our DFT code", "known_error": "In our tests on over 100 crystals, our DFT code's and VASP's mean charges of an element differed by 0.01 e in the median, and by about 0.3 e at most, in perchlorates, where our DFT code's match a calculation with all the electrons."}, "notes": ["A Bader charge is not an oxidation state: in a salt it's usually smaller, and in an alloy it also counts how the atoms share the space.", "Our own script averages the atoms' charges, and gives any maximum of the density on a bond between two like atoms of a non-metal or metalloid to those atoms.", "Electrons between the atoms, as in an electride, count as an atom's unless the density has a maximum there.", "The values leave out spin–orbit coupling."], "values": {"mean_charges_e": {"Sr": 1.19, "Ir": -1.14, "C": -1.24}, "mean_basin_volumes_Å3": {"Sr": 27.9, "Ir": 42.3, "C": 15.1}}, "structure": {"cell": {"a": 10.826, "c": 3.862}, "sites": [["Sr", "8d", 0.4586, 0.25, 0.125], ["Ir", "4a", 0, 0, 0], ["C", "4b", 0, 0, 0.5]], "relaxed_in": "r²SCAN", "starting_structure": "a calculated one from the Open Quantum Materials Database"}, "ground_state": {"method": "r²SCAN", "program": "our DFT code", "energy_above_hull_meV_per_atom": 6, "magnetic_order": "none"}, "run_times": {"this_property": ["Our DFT code, r²SCAN single point with Bader charges (8 atoms, 375 k-points): 27 s on 4 vCPUs (AMD EPYC)."]}}